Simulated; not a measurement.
{"series": "H as an interstitial at the grain boundaries of MoSi2 (C11b)", "what_changes": "the boundary", "about": "These values are gathered from the members' own records, and the series may have further members that aren't given here. A pair of members is compared in the methods that have both. The methods disagree on it if two put it in opposite orders, each by more than any stated margin, and it's otherwise too close to tell if one is within that margin. Signs are counted likewise. A percentage is null where the mean size is within the margin. Agreement between methods doesn't show that they're right.", "quantities": [{"quantity": "segregation energy, in eV: the guest's lowest form at the boundary less its lowest in the bulk, so negative where it's bound", "methods_and_checks": ["r²SCAN relaxations, from a learned potential's search, with the other methods as single points on those structures, scaled to their own lattices. They're at 0 K, with one guest in a small periodic cell. A guest is kept to its named sort of site, in the bulk too, though it may prefer another. In our tests on 6 cases in conducting compounds, twice the area moved the lowest segregation energy by 0.03 eV on average (3% of the mean size, and at most 0.05 eV), and the change in the work of separation by 0.02 eV on average (2% of the mean size, and at most 0.03 eV). Harder searches on other potentials found a form over 0.05 eV lower, in the bulk or at the boundary, in 1 of 20 random cases, and on the faces in 1 of 20. The wider cells were of NiAl, RuAl and TiN, the searches were in those, ZrN and TaN, and neither had a silicide or an antisite. An added guest in a conducting compound has many forms. The perfect crystal's energy, from which a segregation energy counts, is corrected to a cell of 432 sites, by a method's own change there, or else by that of r²SCAN (or RPBE, for RPBE+D4). In MoSi2 and WSi2 a defect's energy can converge slowly with the cell's size. So a weak binding's sign may differ at a lower coverage. Too few measurements could be compared to pass or fail our segregation energies in conducting compounds. Against the only one, a loosely measured free energy in NiAl, r²SCAN bound the guest too strongly, by 438% of the measured size."], "members": [{"member": "(103)[010] symmetric tilt boundary", "r²SCAN": 0.05, "PBEsol": 0.04, "RPBE": 0.03}, {"member": "(211) twin boundary", "r²SCAN": -0.66, "PBEsol": -0.73, "RPBE": -0.68}, {"member": "(112)[1-10] symmetric tilt boundary", "r²SCAN": -0.9, "PBEsol": -0.92, "RPBE": -0.85}, {"member": "(114)[1-10] symmetric tilt boundary", "r²SCAN": -0.84, "PBEsol": -0.85, "RPBE": -0.8}], "agreement": {"margin": 0.05, "all methods": {"on_each_member's_sign": {"agree": 3, "disagree": 0, "too_close_to_tell": 1}, "on_each_pair's_order": {"agree": 5, "disagree": 0, "too_close_to_tell": 1}}, "PBEsol against r²SCAN": {"on_each_member's_sign": {"agree": 3, "disagree": 0, "too_close_to_tell": 1}, "on_each_pair's_order": {"agree": 6, "disagree": 0}, "mean_difference": -0.0275, "mean_absolute_difference_as_percent_of_the_mean_size": 4.5, "mean_absolute_difference_in_changes_between_members_as_percent_of_their_mean_size": 6.3}, "RPBE against r²SCAN": {"on_each_member's_sign": {"agree": 3, "disagree": 0, "too_close_to_tell": 1}, "on_each_pair's_order": {"agree": 5, "disagree": 0, "too_close_to_tell": 1}, "mean_difference": 0.0125, "mean_absolute_difference_as_percent_of_the_mean_size": 5.3, "mean_absolute_difference_in_changes_between_members_as_percent_of_their_mean_size": 8.9}}}, {"quantity": "change in the ideal work of separation, in eV for each guest, when the boundary is parted into two free faces, with the guest in its lowest form on or just under either face", "methods_and_checks": ["r²SCAN relaxations, from a learned potential's search, with the other methods as single points on those structures, scaled to their own lattices. They're at 0 K, with one guest in a small periodic cell. A guest is kept to its named sort of site, in the bulk too, though it may prefer another. In our tests on 6 cases in conducting compounds, twice the area moved the lowest segregation energy by 0.03 eV on average (3% of the mean size, and at most 0.05 eV), and the change in the work of separation by 0.02 eV on average (2% of the mean size, and at most 0.03 eV). Harder searches on other potentials found a form over 0.05 eV lower, in the bulk or at the boundary, in 1 of 20 random cases, and on the faces in 1 of 20. The wider cells were of NiAl, RuAl and TiN, the searches were in those, ZrN and TaN, and neither had a silicide or an antisite. An added guest in a conducting compound has many forms. Too few measurements could be compared to pass or fail our changes to cohesion in conducting compounds. r²SCAN had the right sign for 0 of 2 guests that mechanical tests find to strengthen NiAl's boundaries, or for 2 of 2 with the guest left where the cut finds it. No other compound was checked."], "members": [{"member": "(103)[010] symmetric tilt boundary", "r²SCAN": -1.39, "PBEsol": -1.32, "RPBE": -1.31}, {"member": "(211) twin boundary", "r²SCAN": -1.09, "PBEsol": -0.84, "RPBE": -0.94}, {"member": "(112)[1-10] symmetric tilt boundary", "r²SCAN": -0.52, "PBEsol": -0.43, "RPBE": -0.47}, {"member": "(114)[1-10] symmetric tilt boundary", "note": "Relaxed again without the guest, the host of the lowest form on the faces ends in another form, 0.26 eV below the clean parted cell in r²SCAN. The guest's energies there count from that host. If it takes that form only once the guest has gone, they're too high by as much. In r²SCAN, on the faces, the cell without the guest is magnetic, which may be an artefact. So its faces are metastable, and the value of a guest that disturbs them is unsure by up to about 0.4 eV.", "r²SCAN": -0.93, "PBEsol": -0.73, "RPBE": -0.83}], "agreement": {"margin": 0.05, "all methods": {"on_each_member's_sign": {"agree": 4, "disagree": 0}, "on_each_pair's_order": {"agree": 6, "disagree": 0}}, "PBEsol against r²SCAN": {"on_each_member's_sign": {"agree": 4, "disagree": 0}, "on_each_pair's_order": {"agree": 6, "disagree": 0}, "mean_difference": 0.153, "mean_absolute_difference_as_percent_of_the_mean_size": 15.5, "mean_absolute_difference_in_changes_between_members_as_percent_of_their_mean_size": 23.5}, "RPBE against r²SCAN": {"on_each_member's_sign": {"agree": 4, "disagree": 0}, "on_each_pair's_order": {"agree": 6, "disagree": 0}, "mean_difference": 0.095, "mean_absolute_difference_as_percent_of_the_mean_size": 9.7, "mean_absolute_difference_in_changes_between_members_as_percent_of_their_mean_size": 11.6}}}]}